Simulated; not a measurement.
{"formula": "CsPbCl3", "space_group": "Pm-3m", "property": "relaxed structure and ground state", "method": {"name": "r²SCAN0", "program": "dft", "in_general": "The crystal is relaxed with density functional theory in a plane-wave PAW code, using r²SCAN0, a hybrid of r²SCAN with a quarter of exact exchange, with spin. DFT starts from a learned potential's guess (PET-MAD or PET-OMat) where that lies near the starting structure, and from the starting structure too where the guess goes far. A few collinear magnetic orders are tried wherever a moment survives, and the relaxation keeps the starting symmetry unless such an order lowers it. All this is at 0 K, for perfectly ordered crystals, without zero-point energy, spin–orbit coupling, a Hubbard U or long-range dispersion forces. Here r²SCAN relaxes each crystal first and searches its magnetic orders. r²SCAN0 then relaxes it again on a coarser k-mesh, and its energy is corrected to the usual mesh by the change that r²SCAN shows between the two. In HSE06, where we tested it, that leaves an error of about 2 meV per atom in an insulator, and up to 20 in a metal. Where both functionals give a crystal no moments and a gap of over 0.15 eV, and r²SCAN shows that the coarser mesh displaces its structure, that is corrected in the same way.", "caveats": ["Spin–orbit coupling, which is left out, may narrow this gap. In our tests on 186 insulators with lead, pooled over methods from PBE and r²SCAN to hybrids and G₀W₀, it took 0.3 eV off the gap in the median, and up to 1.4."]}, "structure": {"cell": {"a": 5.67}, "sites": [["Cs", "1a", 0, 0, 0], ["Pb", "1b", 0.5, 0.5, 0.5], ["Cl", "3c", 0, 0.5, 0.5]], "relaxed_in": "r²SCAN0", "starting_structure": "a calculated one from the Materials Project", "before_relaxation": {"space_group": "Pm-3m", "cell": {"a": 5.68}, "sites": [["Cs", "1a", 0, 0, 0], ["Pb", "1b", 0.5, 0.5, 0.5], ["Cl", "3c", 0, 0.5, 0.5]]}}, "values": {"volume_Å3_per_atom": 36.46, "density_g_per_cm3": 4.07, "formation_energy_eV_per_atom": -1.773, "band_gap_eV": 3.67, "least_direct_gap_eV": 3.67, "magnetic_order": "none"}, "notes_on_the_results": {"notes": ["Relaxed CsPbCl₃: space group Pm-3m, 5 atoms in the primitive cell, 36.46 Å³ per atom, 4.07 g/cm³", "Neighbours: Cs has 12 Cl at 4.01 Å [CsCl₁₂ cuboctahedron]. Pb has 6 Cl at 2.84 Å [PbCl₆ octahedron]. Cl has 2 Pb at 2.84 Å (180° apart) and 4 Cs at 4.01 Å.", "Formation energy: −1.773 eV per atom, from bcc Cs (space group Im-3m), fcc Pb (space group Fm-3m) and Cl₂ molecules.", "Magnetism: no moments.", "r²SCAN had relaxed the crystal to 36.52 Å³ per atom.", "Band gap (r²SCAN0): 3.67 eV, direct, at R. Spin–orbit coupling, which is left out, may narrow this gap. In our tests on 186 insulators with lead, pooled over methods from PBE and r²SCAN to hybrids and G₀W₀, it took 0.3 eV off the gap in the median, and up to 1.4. On this structure r²SCAN's gap is 2.45 eV, and direct."]}, "run_times": {"this_calculation": ["r²SCAN single point, 3 runs (5 atoms): from 2 s (256 k-points) to 5 s (54 k-points, spin-polarised) on 4 vCPUs, summing to 11 s.", "r²SCAN relaxation, 2 runs (5 atoms, 4 steps): 6 s (54 k-points) and 9 s (256 k-points) on 4 vCPUs (AMD EPYC).", "r²SCAN0 relaxation (5 atoms, 32 k-points, 3 steps): 28 s on 16 vCPUs (AMD EPYC).", "r²SCAN single point with band energies, 2 runs (5 atoms, 54 k-points): 2 s (bands at 2 k-points) and 4 s (bands at 28 k-points) on 4 vCPUs.", "r²SCAN0 single point (5 atoms, 54 k-points): 14 s on 16 vCPUs (Intel Xeon).", "Together these used 13 vCPU-minutes."]}}